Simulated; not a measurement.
{"formula": "ScNiP", "space_group": "Pnma", "property": "Seebeck coefficient against doping and temperature", "of": {"carriers": "electrons"}, "method": {"name": "Boltzmann equation at a constant relaxation time, on HSE06's bands with spin–orbit coupling, as our own script fitted them to its levels and r²SCAN's", "program": "The DFT code and BoltzTraP2 26.3.1", "known_error": "In our tests on five undoped semimetals at 300 K, it had the wrong sign in two, and missed the measured coefficients by 8 to 79 μV/K, while it gave another, Fe₂VAl, a false gap of about 1 eV. In later tests with the DFT code on ScAs and WSi₂, whose bands overlap by over 1 eV, it had the right signs, and missed their small coefficients by up to 7 μV/K. Our only test on a doped crystal whose bands overlap by over 0.1 eV in r²SCAN was Cu₃SbSe₄, which is really a semiconductor, and there it missed measured coefficients by up to 370 μV/K."}, "notes": ["BoltzTraP2 interpolated the bands from 574 k-points that symmetry leaves distinct, and misses further points near the edges by about 2 meV.", "Each mass is that of one parabolic band with as many electrons and the same conductivity or Seebeck coefficient. Those are of the electrons alone, and count the undoped crystal's own among them.", "The values without an axis are for grains of all orientations side by side.", "While one sign of carrier conducts, the coefficient depends on how the relaxation time changes with energy, and not on its length. The second set of values has scattering in proportion to the density of states, which in doped crystals missed measurements by more, nearly always falling short, and sometimes had the wrong sign. Among undoped semimetals it had the measured sign in CoSi, NbP, NbAs, TaAs and ScAs, but on r²SCAN's bands not in Fe₂VAl.", "Doping only moves the Fermi level in the static crystal's bands, which is crude at 10²¹ per cm³. Phonon drag and polarons are left out, and whether the crystal can be so doped or so heated isn't calculated."], "caution": "Some of these results are doubtful; see the notes after them.", "structure": {"cell": {"a": 6.327, "b": 3.73, "c": 7.034}, "sites": [["Sc", "4c", 0.0198, 0.25, 0.1858], ["Ni", "4c", 0.1401, 0.25, 0.5608], ["P", "4c", 0.2668, 0.25, 0.8826]], "relaxed_in": "r²SCAN", "starting_structure": "a calculated one from the Materials Project"}, "values": {"net_doping_per_cm3": [1e+18, 1e+19, 1e+20, 1e+21], "seebeck_coefficient_microvolt_per_K": {"300 K": [-28, -43, -77, -46], "600 K": [-17, -25, -82, -85], "900 K": [-21, -25, -61, -111]}, "seebeck_coefficient_with_scattering_by_density_of_states_microvolt_per_K": {"300 K": [23, 23, 5, 15], "600 K": [20, 20, 19, 15], "900 K": [24, 24, 24, 18]}, "seebeck_coefficient_by_axis_microvolt_per_K": {"a": {"300 K": [11, 0, -70, -54], "600 K": [-24, -30, -83, -100], "900 K": [-53, -57, -90, -131]}, "b": {"300 K": [-15, -30, -71, -40], "600 K": [5, -3, -62, -76], "900 K": [7, 4, -31, -97]}, "c": {"300 K": [-93, -105, -89, -50], "600 K": [-67, -75, -119, -93], "900 K": [-69, -73, -108, -123]}}, "conductivity_over_relaxation_time_1e18_per_ohm_m_s": {"300 K": [7.3, 7.6, 13, 51], "600 K": [12, 12, 14, 48], "900 K": [18, 18, 19, 45]}, "conductivity_over_relaxation_time_by_axis_1e18_per_ohm_m_s": {"a": {"300 K": [3.6, 3.5, 4.6, 23], "600 K": [5.2, 5.2, 5.9, 22], "900 K": [7.0, 7.1, 7.7, 21]}, "b": {"300 K": [13, 14, 22, 78], "600 K": [22, 22, 25, 73], "900 K": [32, 32, 32, 67]}, "c": {"300 K": [4.9, 5.5, 13, 52], "600 K": [9.2, 9.4, 13, 50], "900 K": [14, 14, 16, 47]}}, "undoped_seebeck_coefficient_microvolt_per_K": {"300 K": -27, "600 K": -17, "900 K": -20}, "undoped_seebeck_coefficient_with_scattering_by_density_of_states_microvolt_per_K": {"300 K": 23, "600 K": 20, "900 K": 24}, "undoped_seebeck_coefficient_by_axis_microvolt_per_K": {"a": {"300 K": 12, "600 K": -24, "900 K": -53}, "b": {"300 K": -13, "600 K": 5, "900 K": 8}, "c": {"300 K": -91, "600 K": -66, "900 K": -68}}, "undoped_conductivity_over_relaxation_time_1e18_per_ohm_m_s": {"300 K": 7.2, "600 K": 12, "900 K": 18}, "undoped_conductivity_over_relaxation_time_by_axis_1e18_per_ohm_m_s": {"a": {"300 K": 3.6, "600 K": 5.2, "900 K": 7.0}, "b": {"300 K": 13, "600 K": 22, "900 K": 32}, "c": {"300 K": 4.9, "600 K": 9.2, "900 K": 14}}, "undoped_carriers_of_each_sign_per_cm3": {"300 K": 2.1e+19, "600 K": 5.8e+19, "900 K": 1.2e+20}, "fermi_level_above_the_conduction_band_bottom_eV": {"300 K": [0.01, 0.02, 0.08, 0.25], "600 K": [0.0, 0.0, 0.05, 0.23], "900 K": [-0.02, -0.02, 0.02, 0.2]}, "conductivity_mass_in_electron_masses": {"300 K": [0.19, 0.2, 0.25, 0.55], "600 K": [0.31, 0.31, 0.34, 0.59], "900 K": [0.44, 0.44, 0.46, 0.65]}, "seebeck_mass_in_electron_masses": {"300 K": [0.78, 0.78, 0.83, 1.5], "600 K": [0.96, 0.97, 1.0, 1.5], "900 K": [1.2, 1.2, 1.2, 1.6]}, "highest_power_factor_over_relaxation_time_1e10_W_per_m_K2_s": {"300 K": 11, "600 K": 35, "900 K": 56}, "doping_at_that_power_factor_per_cm3": {"300 K": 1e+21, "600 K": 1e+21, "900 K": 1e+21}, "seebeck_coefficient_at_that_power_factor_microvolt_per_K": {"300 K": -46, "600 K": -85, "900 K": -111}, "with_a_coefficient_of_at_least_100_microvolt_per_K": {"highest_power_factor_over_relaxation_time_1e10_W_per_m_K2_s": {"600 K": 29}, "doping_at_that_power_factor_per_cm3": {"600 K": 4e+20}, "seebeck_coefficient_at_that_power_factor_microvolt_per_K": {"600 K": -100}}, "overlap_of_these_bands_eV": 0.11}, "ground_state": {"method": "r²SCAN", "program": "dft", "energy_above_hull_meV_per_atom": 0, "magnetic_order": "none"}, "notes_on_the_results": {"notes": ["The bands are r²SCAN's, corrected by a fit to HSE06's own levels at 54 k-points. Near the edges the fit misses a point that is left out of it by about 19 meV, on average.", "The bands have an overlap of 0.11 eV, against an overlap of 0.17 eV in r²SCAN with spin–orbit coupling. A narrow gap or an overlap can change much with the method, and these results with it.", "Within 0.3 eV of their bottom, the conduction bands have minima at a point near k = (0.25, 0, 0.25) (4 valleys), at the zone-boundary point k = (0.5, 0, 0.5) (one valley, 0.09 eV higher) and at the zone-boundary point k = (0, 0.5, 0.5) (one valley, shared by 2 bands, 0.20 eV higher). Here k is in the reciprocal axes of the conventional cell. Near the conduction band's bottom the fit misses one of HSE06's own levels by 37 meV, so a valley there may be only the fit's, and the electrons' masses and coefficients may be well off. Valleys with a barrier of under 15 meV between them count as one.", "If the real crystal has a gap, even HSE06 may leave it too narrow or closed, since the structure was relaxed without one, which can move the bonds that set it.", "The undoped crystal's own electrons and holes change the coefficient by 10 μV/K or more up to 10²⁰ per cm³ at 300 K, up to 10²⁰ at 600 K and up to 10²¹ at 900 K, and the second set's often at heavier doping and lower temperature too. Those values hang on the overlap, and on giving electrons and holes the same relaxation time.", "The undoped values hang on the overlap, and the coefficient above all on the assumption that electrons and holes have the same relaxation time. At 300, 600 and 900 K the two sets disagree even in its sign, so the bands alone don't settle it.", "The highest power factor is sought among the dopings of 10¹⁷ to 10²¹ per cm³ that give the coefficient the carriers' own sign, and leave the Fermi level within 0.5 eV of the overlap. At 300, 600 and 900 K it is still rising at one of those limits. At 300 and 600 K its coefficient is under 100 μV/K in size, so the carriers' own conduction of heat would leave a poor thermoelectric.", "The remaining notes are on the crystal's structure and ground state.", "The ground state's bands, in r²SCAN, touch or overlap only slightly, and that functional can close a real gap."]}, "run_times": {"this_property": ["r²SCAN+SOC single point with band energies, 13 runs (12 atoms, 320 k-points): from 25 s (bands at 27 k-points) to 2.0 min (bands at 85 k-points) on 16 vCPUs (AMD EPYC), summing to 8.8 min.", "Gaussian-process model of a hybrid's correction to the bands, 4 runs: 2 s each on 4 vCPUs (Intel Xeon), summing to 8 s.", "HSE06+SOC single point with band energies, 4 runs (12 atoms, 45 k-points, light settings): from 9.4 min (bands at 9 k-points) to 13 min (bands at 12 k-points) on 16 vCPUs, summing to 48 min.", "BoltzTraP2, band interpolation and Boltzmann transport (12 atoms, 10 bands, 574 irreducible k-points): 19 s on 4 vCPUs (Intel Xeon).", "BoltzTraP2, band interpolation and search for valleys (12 atoms, 10 bands, 574 irreducible k-points): 15 s on 4 vCPUs (Intel Xeon).", "Together these used 15 vCPU-hours."]}}